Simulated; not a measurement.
{"formula": "SrMg2AgAu4", "space_group": "R-3m", "property": "relaxed structure and formation energy", "method": {"name": "r²SCAN", "program": "dft", "known_error": "On alloys and other crystals with few anions or none in our tests, it missed measured formation enthalpies by 0.05 eV per atom and volumes by 1.5% on average. Its competing phases and elements may have used any of our builds. Put on one zero, their energies agreed within 0.13 meV per atom in nine of ten, but about one magnetic run in fifty ended in another state."}, "notes": ["A learned potential took the relaxation's first steps, and DFT finished it. No distortion of lower symmetry was looked for, except any that an order of spins or orbitals brings, so the crystal may be unstable against one.", "The values with spin–orbit coupling rest on a further run, with no atom moved. All the others leave it out.", "The hull is built from a list of measured and predicted phases of these elements, in the same method. Most of those were relaxed by a learned potential and then loosely by DFT, which in a few left the potential's cell as it was.", "In our tests the cohesive energies of 22 transition metals missed by 0.4 eV per atom on average, and a compound carries its elements' errors in proportion.", "The states at the Fermi level are averaged over about 0.1 eV.", "A label such as Au1 counts that element's sites, in the structure's order.", "The formation energy is relative to fcc Sr (ferromagnetic in r²SCAN, unlike the real metal; the moments lower that metal by about 8 meV per Sr atom), hcp Mg, fcc Ag and fcc Au.", "Our list of phases has no other structure of this formula, so none was compared."], "values": {"formation_energy_eV_per_atom": -0.504, "energy_above_hull_meV_per_atom": 99, "cohesive_energy_eV_per_atom": 3.23, "band_gap_eV": 0.0, "states_at_fermi_level_per_eV_per_atom": 0.33, "unenhanced_sommerfeld_coefficient_mJ_per_K2_per_mol_of_atoms": 0.78, "density_g_per_cm3": 10.03, "volume_Å3_per_atom": 21.36, "magnetic_order": "none", "formation_energy_with_spin_orbit_eV_per_atom": -0.503, "band_gap_with_spin_orbit_eV": 0.0, "states_at_fermi_level_with_spin_orbit_per_eV_per_atom": 0.28, "dimensions_of_bonding": 3, "is_polar": false, "nearest_neighbours_Å": {"Mg–Au": 2.72, "Ag–Au": 2.76, "Sr–Au": 3.27}, "neighbours": {"Sr": "8 Au (6 at 3.27 and 2 at 3.49 Å)", "Mg": "7 Au (3 at 2.72, 3 at 2.82 and 1 at 2.98 Å) and 3 Ag at 3.20 Å", "Ag": "8 Au (2 at 2.76 and 6 at 2.90 Å) and 6 Mg at 3.20 Å", "Au1": "4 Mg (3 at 2.72 and 1 at 2.98 Å), 3 Ag at 2.90 Å, 3 Au at 3.09 Å and 1 Sr at 3.49 Å", "Au2": "1 Ag at 2.76 Å, 3 Mg at 2.82 Å, 3 Au at 3.09 Å and 3 Sr at 3.27 Å"}, "shortest_distances_of_other_pairs_Å": {"Sr–Mg": 3.91}, "lowest_mixture_of_other_formulas": [{"formula": "MgAu", "space_group": "Pm-3m", "share_of_atoms": 0.5, "formation_energy_eV_per_atom": -0.61, "structure_is_from": "the Materials Project"}, {"formula": "SrAu2", "space_group": "Imma", "share_of_atoms": 0.375, "formation_energy_eV_per_atom": -0.793, "structure_is_from": "the Materials Project"}, {"formula": "Ag", "share_of_atoms": 0.125}], "energy_above_that_mixture_meV_per_atom": 99}, "structure": {"cell": {"a": 4.595, "c": 28.036}, "sites": [["Sr", "3a", 0, 0, 0], ["Mg", "6c", 0, 0, 0.2307], ["Ag", "3b", 0, 0, 0.5], ["Au", "6c", 0, 0, 0.1245], ["Au", "6c", 0, 0, 0.4015]], "relaxed_in": "r²SCAN", "before_relaxation": {"source": "a calculated one from the Alexandria database", "space_group": "R-3m", "cell": {"a": 4.655, "c": 28.01}, "sites": [["Sr", "3a", 0, 0, 0], ["Mg", "6c", 0, 0, 0.2302], ["Ag", "3b", 0, 0, 0.5], ["Au", "6c", 0, 0, 0.1229], ["Au", "6c", 0, 0, 0.4003]]}}, "notes_on_the_results": {"notes": ["No lower state came from starting with parallel spins."]}, "run_times": {"relaxation_and_ground_state": ["The learned potential PET-MAD, first guess at the structure, which DFT may not use (8 atoms): 11 s on 4 vCPUs (Intel Xeon).", "r²SCAN single point, 5 runs (8 atoms): from 12 s (50 k-points, spin-polarised) to 27 s (578 k-points) on 4 vCPUs (Intel Xeon), summing to 89 s.", "r²SCAN relaxation, 2 runs (8 atoms): 7 s (578 k-points, 4 steps) and 10 s (256 k-points, 5 steps) on 16 vCPUs.", "r²SCAN single point with band energies (8 atoms, 338 k-points, bands at 154 k-points): 18 s on 16 vCPUs (Intel Xeon).", "r²SCAN single point with density of states (8 atoms, 100 k-points, 800-point k-mesh for the density of states): 22 s on 4 vCPUs (Intel Xeon).", "r²SCAN+SOC single point with density of states (8 atoms, 100 k-points, 800-point k-mesh for the density of states): 21 s on 16 vCPUs (Intel Xeon).", "Together these used 23 vCPU-minutes."]}}